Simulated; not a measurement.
{"formula": "Cs2ScInBr6", "space_group": "R-3", "property": "band gap", "method": {"name": "HSE06, without phonons or spin–orbit coupling, but for the values that name the coupling", "program": "dft", "known_error": "In our tests on 31 oxides and halides of Zn, Cd, Ga, In, Ge, Sn or Sb, HSE06's gap was nearly always narrower than the measured one, by 0.55 eV on average."}, "notes": ["Coordinates of k are in the reciprocal axes of the conventional cell."], "structure": {"cell": {"a": 8.244, "c": 18.753}, "sites": [["Cs", "6c", 0, 0, 0.2525], ["Sc", "3a", 0, 0, 0], ["In", "3b", 0, 0, 0.5], ["Br", "18f", 0.0364, 0.4617, 0.7476]], "relaxed_in": "r²SCAN+rVV10", "starting_structure": "a calculated one from the Open Quantum Materials Database"}, "values": {"band_gap_eV": 3.14, "gap_type": "direct", "valence_top_at": "zone-boundary point k = (0.5, 0, 0.5)", "conduction_bottom_at": "zone-boundary point k = (0.5, 0, 0.5)", "least_direct_gap_eV": 3.14, "band_gap_with_spin_orbit_eV": 3.12}, "ground_state": {"method": "r²SCAN+rVV10", "program": "dft", "energy_above_hull_meV_per_atom": 34, "band_gap_eV": 2.37, "magnetic_order": "none"}, "notes_on_the_results": {"notes": ["The conduction bands are as low at the zone-boundary point k = (0, 0, 1.5), to within 0.01 eV.", "The gap with spin–orbit coupling is HSE06's, less the 0.02 eV that the coupling takes from the gap in r²SCAN on this structure."]}, "run_times": {"this_property": ["HSE06 single point with band energies (10 atoms, 3×3×3 k-mesh, bands at 4 k-points): 15 s on 16 vCPUs (AMD EPYC).", "r²SCAN single point, 2 runs (10 atoms): 9 s (3×3×3 k-mesh) and 18 s (5×5×5 k-mesh) on 4 vCPUs (Intel Xeon).", "r²SCAN single point with band energies, 2 runs (10 atoms, 3×3×3 k-mesh): 16 s (bands at 27 k-points) and 31 s (bands at 48 k-points) on 4 vCPUs (Intel Xeon).", "r²SCAN+SOC single point with band energies (10 atoms, 3×3×3 k-mesh, with a search for the band edges over many further k-points): 10 s on 16 vCPUs (Intel Xeon).", "Together these used 12 vCPU-minutes.", "Of these, the runs added for a study of the band edges with spin–orbit coupling (methods run: r²SCAN, r²SCAN+SOC) used 7.6 vCPU-minutes.", "A calculation may also rest on runs that weren't added for it."]}}